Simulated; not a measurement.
{"formula": "Li2AlO(BO3)", "space_group": "P2_1/c", "property": "lattice thermal conductivity", "of": {"temperature_K": 300}, "method": {"name": "the phonons' Boltzmann equation with three-phonon, four-phonon and isotope scattering, and wave-like tunnelling between branches, on forces from r²SCAN", "program": "The DFT code, phono3py 4.13 and FourPhonon 1.3, with our own scripts for the force constants", "known_error": "In our test of r²SCAN near 300 K on 44 crystals that are bonded in three dimensions, it lay typically 13% above single crystals' measured values and 50% above polycrystals', and one in ten was off by a factor of 2."}, "notes": ["The conductivity is a mean over directions, for the perfect lattice as it is at 0 K, whether or not that survives to this temperature.", "The force constants were fitted to the forces in 70 randomly displaced supercells, with Born charges found by perturbation theory with r²SCAN.", "The strongest bonds set the cubic forces' share, which says little of a loosely held atom.", "The carriers' medians are weighted by the heat that each mode carries, and that of the free path needn't be the product of the other two. These medians follow whichever modes still carry the heat, so more scattering can raise them.", "Branches are counted from the lowest at each wavevector.", "The phonons' mesh has 147 wavevectors, and a listed mode's share of the heat is that of all its equivalent wavevectors together. The modes nearest Γ also stand for the longer waves that the mesh misses, so their shares, and those of the lowest frequencies, depend on the mesh.", "Tunnelling between branches is in the conductivity, and is left out of the shares of the heat and of the medians.", "An element's sites are numbered in the order in which the structure lists them.", "Wavevectors q are in the reciprocal axes of the conventional cell.", "The remaining notes are on the crystal's structure and ground state.", "The gap in r²SCAN is typically 20 to 30% too narrow, by our tests."], "values": {"conductivity_W_per_m_K": 7.8, "conductivity_by_axis_W_per_m_K": {"a": 6.2, "b": 9.8, "c": 7.3}, "principal_conductivities_W_per_m_K": [5.6, 8.1, 9.8], "isotopically_pure_conductivity_W_per_m_K": 7.9, "conductivity_in_100_nm_grains_W_per_m_K": 5.0, "conductivity_by_axis_within_one_100_nm_grain_W_per_m_K": {"a": 3.9, "b": 6.4, "c": 4.7}, "frequency_below_which_heat_is_carried_in_100_nm_grains_cm-1": {"50%": 89, "90%": 226}, "percent_of_heat_by_the_lowest_three_branches_in_100_nm_grains": 68, "lattice_thermal_diffusivity_mm2_per_s": 3.1, "isochoric_heat_capacity_MJ_per_m3_K": 2.55, "heat_carriers": {"median_free_path_nm": 52, "median_speed_km_per_s": 3.9, "median_lifetime_ps": 12, "percent_of_heat_capacity_that_carries_half_the_heat": 0.63}, "frequency_below_which_heat_is_carried_cm-1": {"50%": 72, "90%": 168}, "percent_of_heat_by_frequency_cm-1": {"0 to 50": 26, "50 to 100": 48, "100 to 150": 14, "150 to 200": 4, "200 to 250": 2, "250 to 300": 1, "over 300": 4}, "percent_of_heat_by_branch": {"1": 33, "2": 30, "3": 16, "4": 3, "5": 4, "6": 1, "7 to 96": 13}, "modes_that_carry_the_most_heat": [{"branch": 2, "at": "q = (1/7, 0, 0)", "equivalent_wavevectors": 2, "frequency_cm-1": 33, "speed_km_per_s": 4.2, "lifetime_ps": 74, "percent_of_heat": 4.2}, {"branch": 3, "at": "q = (1/7, 0, 0)", "equivalent_wavevectors": 2, "frequency_cm-1": 57, "speed_km_per_s": 8.7, "lifetime_ps": 16, "percent_of_heat": 3.8}, {"branch": 1, "at": "q = (0, 1/7, 1/3)", "equivalent_wavevectors": 4, "frequency_cm-1": 56, "speed_km_per_s": 3.9, "lifetime_ps": 30, "percent_of_heat": 3.8}, {"branch": 2, "at": "q = (0, 1/7, 0)", "equivalent_wavevectors": 2, "frequency_cm-1": 44, "speed_km_per_s": 4.6, "lifetime_ps": 37, "percent_of_heat": 3.6}, {"branch": 2, "at": "q = (1/7, 1/7, 0)", "equivalent_wavevectors": 4, "frequency_cm-1": 59, "speed_km_per_s": 5.1, "lifetime_ps": 19, "percent_of_heat": 3.6}, {"branch": 1, "at": "q = (0, 1/7, 0)", "equivalent_wavevectors": 2, "frequency_cm-1": 40, "speed_km_per_s": 4.2, "lifetime_ps": 41, "percent_of_heat": 3.3}, {"branch": 1, "at": "q = (1/7, 1/7, 0)", "equivalent_wavevectors": 4, "frequency_cm-1": 40, "speed_km_per_s": 4.0, "lifetime_ps": 28, "percent_of_heat": 3.2}, {"branch": 2, "at": "q = (0, 1/7, 1/3)", "equivalent_wavevectors": 4, "frequency_cm-1": 72, "speed_km_per_s": 4.8, "lifetime_ps": 16, "percent_of_heat": 2.9}], "heat_capacity_weighted_anharmonic_linewidth_percent_of_frequency": 2.1, "cubic_forces_at_classical_thermal_displacements_percent_of_harmonic": 15, "four_phonon_percent_of_heat_carrying_phonons_scattering": 11, "tunnelling_percent_of_conductivity": 8}, "structure": {"cell": {"a": 6.282, "b": 5.049, "c": 10.27, "beta": 95.79}, "sites": [["Li", "4e", 0.1061, 0.1368, 0.2882], ["Li", "4e", 0.2257, 0.1714, 0.5721], ["Al", "4e", 0.4988, 0.6489, 0.658], ["B", "4e", 0.2013, 0.6773, 0.4409], ["O", "4e", 0.0505, 0.7022, 0.8598], ["O", "4e", 0.2642, 0.087, 0.9206], ["O", "4e", 0.3026, 0.6942, 0.0495], ["O", "4e", 0.3992, 0.1441, 0.2157]], "relaxed_in": "r²SCAN", "starting_structure": "a measured one from the Crystallography Open Database"}, "ground_state": {"method": "r²SCAN", "program": "dft", "energy_above_hull_meV_per_atom": 13, "magnetic_order": "none"}, "notes_on_the_results": {"notes": ["The direction of the lowest principal value lies 29° from a.", "The conductivity would be 12% higher without four-phonon scattering, and unchanged in the relaxation-time approximation.", "Our own correction for the longest sound waves, which phono3py's mesh samples poorly, gives 18% of the conductivity.", "The grains' walls are taken to scatter every phonon. The conductivity in grains includes 0.64 W/(m K) of tunnelling, which was calculated again with the walls' scattering added to the modes' widths. The values by axis within one grain include tunnelling.", "Tunnelling isn't calculated again for the mean values without four-phonon scattering and with one isotope of each element, but is held at 0.63 W/(m K).", "By the fitted force constants, the lowest optical mode at Γ is 101 cm⁻¹, with 66% of its kinetic energy on O (26% on O4 and 25% on O1), 19% on Al and 13% on Li; and the lowest mode of the waves that double the cell, at q = (0, 0, 1/2), is 65 cm⁻¹, with 56% of its kinetic energy on O (17% on O3 and 15% on O1), 25% on Al and 10% on Li. A mode can be low because its atoms are heavy, so these shares needn't show which atom is held most loosely.", "A separate calculation of its harmonic spectrum, by frozen waves, found no imaginary mode at its own wavevectors."]}, "run_times": {"this_property": ["Drawing of randomly displaced supercells: 5 s on 4 vCPUs (AMD EPYC).", "r²SCAN single point, 74 runs: from 7 s (96 atoms, 4 k-points) to 24 s (160 atoms, 4 k-points) on 16 vCPUs (AMD EPYC), summing to 15 min.", "r²SCAN DFPT permittivity and Born charges with their ground state (32 atoms, 32 k-points, further k-points of its own for the field's response): 16 s on 16 vCPUs (AMD EPYC).", "phono3py and FourPhonon, phonon Boltzmann transport with three-phonon scattering and randomly sampled four-phonon processes, after a fit of force constants to given forces (32 atoms, 147 three-phonon q-points): 9.3 min on 16 vCPUs (AMD EPYC).", "Together these used 6.5 vCPU-hours."]}}